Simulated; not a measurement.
{"material": "Pb(111) on TiSi(001) (FeB structure)", "family": "metal films on silicides and a germanide", "design": {"metal": "Pb(111)", "substrate": "TiSi(001)"}, "interface": "Pb(111) on TiSi(001) (FeB structure)", "metal_structure": "fcc", "model": "A clean film on a clean face, at 0 K. It is strained to a common cell with at least six of its atoms to a layer, and never to a smaller one or a multiple of that, even where the two lattices match, so it usually meets the face at many different sites. The work of adhesion is the work to part them, or twice the metal's surface energy if that is less. The contact angle follows from it by the Young–Dupré equation.", "method": "r²SCAN+rVV10 with PAW at 450 eV, in the DFT code. The learned potential PET-MAD searched for the face's reconstruction and the film's placing, and DFT relaxed the lowest that it found, with the ceramic's lower half held and the film's outer layers rigid. There is no dipole correction. Each material's crystal and surface energy, and an insulator's band edges, were calculated once beforehand, and aren't among this design's timed runs.", "check_against_measurements": {"summary": "No measurement of wetting was found for these crystals, so the values are unchecked. On insulating oxides and halides, the same method's changes were 0.73 J/m² off, against 0.84 for predicting none.", "properties": {}}, "caution": "Some of these results are doubtful; see the notes after them.", "work_of_adhesion_J_per_m2": 0.93, "work_to_part_J_per_m2": 1.35, "work_to_part_before_sides_relax_J_per_m2": 1.78, "work_to_part_by_PET_MAD_J_per_m2": 1.15, "given_back_as_sides_relax_J_per_m2": {"film": 0.32, "ceramic": 0.11}, "contact_angle_degrees": 0, "metal_surface_energy_J_per_m2": 0.47, "ceramic_surface_energy_mean_of_both_faces_J_per_m2": 2.23, "first_layer_above_highest_ceramic_atom_angstrom": 2.14, "first_layer_to_nearest_ceramic_atom": {"Pb–Ti": {"least_angstrom": 2.89, "mean_angstrom": 3.16, "film_atoms": 13, "film_atoms_near_the_least": 9, "near_means_within_angstrom": 0.35}, "Pb–Si": {"least_angstrom": 2.81, "mean_angstrom": 3.04, "film_atoms": 13, "film_atoms_near_the_least": 10, "near_means_within_angstrom": 0.35}}, "in_the_top_angstrom_of_a_cell_of_the_bare_face": "2 Si and 1 Ti", "area_angstrom2": 141.3, "film_principal_strains": [0.0278, -0.0051], "angle_as_laid_between_film_shortest_in_plane_bond_and_face_shortest_repeat_degrees": 16.6, "k_mesh": [3, 3, 1], "crystals": ["TiSi is indexed in Pnma, with a = 6.490 Å, b = 3.627 Å, c = 4.982 Å, as DFT relaxed it. It started from the Materials Project's entry mp-7092, which PET-MAD relaxed first."], "structure_relaxed_by_PET_MAD": {"cell_angstrom": [[-6.49, 10.882, 0.0], [-6.49, -10.882, 0.0], [0.0, 0.0, 30.731]], "elements": ["Ti", "Ti", "Ti", "Ti", "Ti", "Ti", "Si", "Si", "Si", "Si", "Si", "Si", "Si", "Si", "Si", "Si", "Si", "Si", "Ti", "Ti", "Ti", "Ti", "Ti", "Ti", "Ti", "Ti", "Ti", "Ti", "Ti", "Ti", "Si", "Si", "Si", "Si", "Si", "Si", "Si", "Si", "Si", "Si", "Si", "Si", "Ti", "Ti", "Ti", "Ti", "Ti", "Ti", "Ti", "Ti", "Ti", "Ti", "Ti", "Ti", "Si", "Si", "Si", "Si", "Si", "Si", "Si", "Si", "Si", "Si", "Si", "Si", "Ti", "Ti", "Ti", "Ti", "Ti", "Ti", "Ti", "Ti", "Ti", "Ti", "Ti", "Ti", "Si", "Si", "Si", "Si", "Si", "Si", "Si", "Si", "Si", "Si", "Si", "Si", "Ti", "Ti", "Ti", "Ti", "Ti", "Ti", "Pb", "Pb", "Pb", "Pb", "Pb", "Pb", "Pb", "Pb", "Pb", "Pb", "Pb", "Pb", "Pb", "Pb", "Pb", "Pb", "Pb", "Pb", "Pb", "Pb", "Pb", "Pb", "Pb", "Pb", "Pb", "Pb", "Pb", "Pb", "Pb", "Pb", "Pb", "Pb", "Pb", "Pb", "Pb", "Pb", "Pb", "Pb", "Pb", "Pb", "Pb", "Pb", "Pb", "Pb", "Pb", "Pb", "Pb", "Pb", "Pb", "Pb", "Pb", "Pb"], "positions_angstrom": [[-5.133, 4.536, 5.613], [-5.133, 8.163, 5.613], [-5.133, 0.908, 5.613], [-11.623, 0.908, 5.613], [-5.133, -6.347, 5.613], [-5.133, -2.719, 5.613], [-9.939, -4.533, 5.5], [-9.939, -0.906, 5.5], [-3.449, 2.722, 5.5], [-9.939, 2.722, 5.5], [-3.449, -4.533, 5.5], [-3.449, -0.906, 5.5], [-6.763, -4.533, 6.439], [-6.763, -0.906, 6.439], [-6.763, -8.161, 6.439], [-6.763, 2.721, 6.439], [-6.763, 6.349, 6.439], [-6.763, 9.976, 6.439], [-8.629, -6.347, 6.701], [-8.629, -2.72, 6.701], [-2.139, 0.908, 6.701], [-8.629, 0.908, 6.701], [-8.629, 4.535, 6.701], [-2.139, -2.72, 6.701], [-4.405, 6.348, 7.97], [-10.895, -0.906, 7.97], [-4.405, 2.721, 7.97], [-10.895, 2.721, 7.97], [-4.405, -4.534, 7.97], [-4.405, -0.906, 7.97], [-6.224, 4.534, 8.013], [-6.224, 8.162, 8.013], [-6.224, 0.907, 8.013], [-6.224, -9.975, 8.013], [-6.224, -6.348, 8.013], [-6.224, -2.72, 8.013], [-2.959, 4.534, 9.078], [-9.45, -2.72, 9.078], [-2.959, 0.907, 9.078], [-9.45, 0.907, 9.078], [-9.45, 4.534, 9.078], [-2.959, -2.72, 9.078], [-7.632, -4.534, 9.159], [-7.632, -0.907, 9.159], [-7.632, -8.162, 9.159], [-7.632, 2.721, 9.159], [-7.632, 6.348, 9.159], [-1.141, -0.907, 9.159], [-5.336, 4.535, 10.447], [-5.336, 8.162, 10.449], [-5.338, 0.905, 10.449], [-11.833, 0.909, 10.453], [-5.352, -6.357, 10.455], [-5.349, -2.714, 10.453], [-10.013, -4.533, 10.541], [-10.019, -0.902, 10.534], [-3.527, 2.719, 10.537], [-10.016, 2.72, 10.519], [-3.53, -4.535, 10.509], [-3.523, -0.906, 10.514], [-6.772, -4.531, 11.596], [-6.764, -0.887, 11.609], [-6.771, -8.178, 11.618], [-6.756, 2.708, 11.579], [-6.768, 6.35, 11.569], [-6.76, 9.986, 11.582], [-8.574, -6.355, 11.656], [-8.57, -2.708, 11.65], [-2.086, 0.902, 11.663], [-8.574, 0.908, 11.663], [-8.565, 4.529, 11.651], [-2.079, -2.718, 11.656], [-4.335, 6.353, 12.983], [-10.818, -0.922, 12.966], [-4.329, 2.747, 12.975], [-10.86, 2.701, 12.91], [-4.391, -4.533, 12.875], [-4.364, -0.894, 12.896], [-6.189, 4.548, 13.004], [-6.19, 8.148, 13.012], [-6.145, 0.946, 13.138], [-6.162, -10.018, 13.142], [-6.176, -6.366, 13.115], [-6.166, -2.695, 13.118], [-2.919, 4.561, 14.119], [-9.408, -2.725, 14.11], [-3.006, 0.846, 14.1], [-9.486, 0.97, 14.112], [-9.579, 4.548, 14.055], [-3.086, -2.744, 14.074], [-7.643, -4.522, 14.103], [-7.686, -0.846, 14.136], [-7.695, -8.217, 14.153], [-7.714, 2.803, 14.057], [-7.74, 6.341, 14.075], [-1.236, -1.0, 14.062], [-8.508, 4.519, 16.679], [-11.4, 6.355, 15.977], [-11.547, 2.757, 15.947], [-13.712, 0.371, 16.583], [-8.463, 8.033, 16.747], [-14.196, 8.188, 16.641], [-14.275, 4.675, 16.675], [-16.512, 2.185, 16.588], [-11.385, 9.943, 16.01], [-10.076, -0.27, 16.665], [-18.361, 8.056, 15.761], [-11.881, 15.611, 15.763], [-13.655, 12.245, 16.529], [-7.287, 4.628, 19.657], [-9.939, 7.03, 19.569], [-10.898, 3.648, 19.122], [-12.014, 0.371, 19.471], [-12.798, -2.978, 19.467], [-12.356, 9.547, 19.416], [-13.297, 6.195, 19.588], [-14.402, 2.874, 19.584], [-8.988, 10.484, 19.377], [-14.976, 12.038, 19.454], [-15.884, 8.606, 19.465], [-16.875, 5.33, 19.15], [-11.554, 12.922, 19.524], [-5.851, 5.854, 22.371], [-8.347, 8.365, 22.371], [-9.346, 5.017, 22.371], [-10.344, 1.669, 22.371], [-11.343, -1.68, 22.371], [-10.844, 10.877, 22.371], [-11.842, 7.528, 22.371], [-12.841, 4.18, 22.371], [-13.839, 0.832, 22.371], [-13.34, 13.388, 22.371], [-14.338, 10.04, 22.371], [-15.337, 6.691, 22.371], [-16.336, 3.343, 22.371], [-8.847, 3.064, 25.231], [-11.343, 5.575, 25.231], [-12.341, 2.227, 25.231], [-13.34, -1.122, 25.231], [-7.848, 6.412, 25.231], [-13.839, 8.086, 25.231], [-14.838, 4.738, 25.231], [-15.836, 1.39, 25.231], [-10.344, 8.924, 25.231], [-9.845, -0.284, 25.231], [-17.334, 7.249, 25.231], [-11.842, 14.783, 25.231], [-12.841, 11.435, 25.231]]}, "structure_relaxed_by_DFT": {"cell_angstrom": [[-6.49, 10.882, 0.0], [-6.49, -10.882, 0.0], [0.0, 0.0, 30.731]], "elements": ["Ti", "Ti", "Ti", "Ti", "Ti", "Ti", "Si", "Si", "Si", "Si", "Si", "Si", "Si", "Si", "Si", "Si", "Si", "Si", "Ti", "Ti", "Ti", "Ti", "Ti", "Ti", "Ti", "Ti", "Ti", "Ti", "Ti", "Ti", "Si", "Si", "Si", "Si", "Si", "Si", "Si", "Si", "Si", "Si", "Si", "Si", "Ti", "Ti", "Ti", "Ti", "Ti", "Ti", "Ti", "Ti", "Ti", "Ti", "Ti", "Ti", "Si", "Si", "Si", "Si", "Si", "Si", "Si", "Si", "Si", "Si", "Si", "Si", "Ti", "Ti", "Ti", "Ti", "Ti", "Ti", "Ti", "Ti", "Ti", "Ti", "Ti", "Ti", "Si", "Si", "Si", "Si", "Si", "Si", "Si", "Si", "Si", "Si", "Si", "Si", "Ti", "Ti", "Ti", "Ti", "Ti", "Ti", "Pb", "Pb", "Pb", "Pb", "Pb", "Pb", "Pb", "Pb", "Pb", "Pb", "Pb", "Pb", "Pb", "Pb", "Pb", "Pb", "Pb", "Pb", "Pb", "Pb", "Pb", "Pb", "Pb", "Pb", "Pb", "Pb", "Pb", "Pb", "Pb", "Pb", "Pb", "Pb", "Pb", "Pb", "Pb", "Pb", "Pb", "Pb", "Pb", "Pb", "Pb", "Pb", "Pb", "Pb", "Pb", "Pb", "Pb", "Pb", "Pb", "Pb", "Pb", "Pb"], "positions_angstrom": [[-5.133, 4.536, 5.613], [-5.133, 8.163, 5.613], [-5.133, 0.908, 5.613], [-11.623, 0.908, 5.613], [-5.133, -6.347, 5.613], [-5.133, -2.719, 5.613], [-9.939, -4.533, 5.5], [-9.939, -0.906, 5.5], [-3.449, 2.722, 5.5], [-9.939, 2.722, 5.5], [-3.449, -4.533, 5.5], [-3.449, -0.906, 5.5], [-6.763, -4.533, 6.439], [-6.763, -0.906, 6.439], [-6.763, -8.161, 6.439], [-6.763, 2.721, 6.439], [-6.763, 6.349, 6.439], [-6.763, 9.976, 6.439], [-8.629, -6.347, 6.701], [-8.629, -2.72, 6.701], [-2.139, 0.908, 6.701], [-8.629, 0.908, 6.701], [-8.629, 4.535, 6.701], [-2.139, -2.72, 6.701], [-4.405, 6.348, 7.97], [-10.895, -0.906, 7.97], [-4.405, 2.721, 7.97], [-10.895, 2.721, 7.97], [-4.405, -4.534, 7.97], [-4.405, -0.906, 7.97], [-6.224, 4.534, 8.013], [-6.224, 8.162, 8.013], [-6.224, 0.907, 8.013], [-6.224, -9.975, 8.013], [-6.224, -6.348, 8.013], [-6.224, -2.72, 8.013], [-2.959, 4.534, 9.078], [-9.45, -2.72, 9.078], [-2.959, 0.907, 9.078], [-9.45, 0.907, 9.078], [-9.45, 4.534, 9.078], [-2.959, -2.72, 9.078], [-7.632, -4.534, 9.159], [-7.632, -0.907, 9.159], [-7.632, -8.162, 9.159], [-7.632, 2.721, 9.159], [-7.632, 6.348, 9.159], [-1.141, -0.907, 9.159], [-5.348, 4.534, 10.46], [-5.347, 8.165, 10.463], [-5.349, 0.904, 10.461], [-11.842, 0.912, 10.466], [-5.362, -6.352, 10.464], [-5.358, -2.717, 10.464], [-10.016, -4.533, 10.541], [-10.016, -0.904, 10.533], [-3.526, 2.72, 10.534], [-10.016, 2.72, 10.523], [-3.524, -4.535, 10.51], [-3.523, -0.907, 10.521], [-6.786, -4.53, 11.606], [-6.772, -0.893, 11.626], [-6.783, -8.172, 11.631], [-6.769, 2.698, 11.582], [-6.781, 6.35, 11.576], [-6.773, 9.994, 11.583], [-8.598, -6.351, 11.663], [-8.591, -2.71, 11.655], [-2.106, 0.906, 11.662], [-8.592, 0.908, 11.663], [-8.589, 4.53, 11.658], [-2.102, -2.715, 11.668], [-4.344, 6.35, 12.963], [-10.831, -0.922, 12.935], [-4.343, 2.742, 12.936], [-10.873, 2.696, 12.891], [-4.396, -4.532, 12.847], [-4.369, -0.889, 12.887], [-6.227, 4.541, 13.012], [-6.227, 8.156, 13.024], [-6.178, 0.944, 13.153], [-6.195, -10.016, 13.142], [-6.199, -6.36, 13.123], [-6.188, -2.701, 13.138], [-2.947, 4.551, 14.13], [-9.434, -2.726, 14.112], [-3.025, 0.872, 14.095], [-9.512, 0.95, 14.103], [-9.624, 4.547, 14.062], [-3.124, -2.744, 14.09], [-7.665, -4.525, 14.121], [-7.691, -0.858, 14.163], [-7.684, -8.202, 14.184], [-7.749, 2.792, 14.07], [-7.758, 6.34, 14.108], [-1.266, -0.98, 14.077], [-8.539, 4.515, 16.653], [-11.341, 6.358, 15.927], [-11.503, 2.728, 15.949], [-13.662, 0.335, 16.582], [-8.463, 8.034, 16.745], [-14.166, 8.16, 16.613], [-14.246, 4.631, 16.628], [-16.452, 2.16, 16.58], [-11.364, 9.936, 15.986], [-9.98, -0.326, 16.589], [-18.36, 8.033, 15.754], [-11.886, 15.574, 15.746], [-13.578, 12.267, 16.521], [-7.305, 4.547, 19.577], [-9.944, 6.95, 19.584], [-10.922, 3.533, 19.102], [-11.964, 0.284, 19.452], [-12.755, -3.076, 19.458], [-12.302, 9.567, 19.326], [-13.284, 6.216, 19.495], [-14.277, 2.856, 19.568], [-8.96, 10.468, 19.347], [-14.902, 11.976, 19.42], [-15.851, 8.556, 19.455], [-16.859, 5.293, 19.056], [-11.451, 12.95, 19.57], [-5.87, 5.879, 22.259], [-8.366, 8.39, 22.259], [-9.364, 5.042, 22.259], [-10.363, 1.693, 22.259], [-11.362, -1.655, 22.259], [-10.862, 10.901, 22.259], [-11.861, 7.553, 22.259], [-12.859, 4.205, 22.259], [-13.858, 0.856, 22.259], [-13.359, 13.412, 22.259], [-14.357, 10.064, 22.259], [-15.356, 6.716, 22.259], [-16.354, 3.368, 22.259], [-8.865, 3.088, 25.119], [-11.362, 5.6, 25.119], [-12.36, 2.251, 25.119], [-13.359, -1.097, 25.119], [-7.867, 6.437, 25.119], [-13.858, 8.111, 25.119], [-14.856, 4.763, 25.119], [-15.855, 1.414, 25.119], [-10.363, 8.948, 25.119], [-9.864, -0.26, 25.119], [-17.353, 7.274, 25.119], [-11.861, 14.808, 25.119], [-12.859, 11.459, 25.119]]}, "work_of_adhesion_is_capped": "The calculated work to part is larger than the metal's own work of cohesion, so the work of adhesion is the latter. The work to part is the interface's, and a margin of under about 0.1 J/m² doesn't settle which would break first.", "notes_on_the_results": {"warnings": ["The first layer's atoms have moved sideways against one another by 0.8 Å in rms, so that layer has turned or rearranged under the rest of the film, and the results are for that structure. In PET-MAD this placing takes 1.15 J/m² to part, against a median of 1.15 for all 16."]}, "run_times": ["search of a film's placings with PET-MAD (148 atoms): 102 s on 16 vCPUs (Intel Xeon).", "r²SCAN+rVV10 relaxation of a slab (148 atoms): 227 s on 60 vCPUs (AMD EPYC).", "r²SCAN+rVV10 relaxation of a slab, 4 runs (52 to 96 atoms): 50 to 2,072 s each on 16 vCPUs (AMD EPYC, Intel Xeon)."]}